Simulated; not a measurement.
{"material": "amorphous Zn₀.₉Ga₀.₁O₀.₇₆N₀.₁₉ on GaN", "family": "amorphous insulators on GaN and silicon carbide", "design": {"channel": "GaN", "host": "Zn", "guest": "Ga", "share": 0.1, "nitrogen": 0.2}, "what": "one periodic stack of amorphous Zn₀.₉Ga₀.₁O₀.₇₆N₀.₁₉ and GaN(0001), with two interfaces", "formula": "Ga128Zn70H18N136O67", "method": "Quenched from the melt with the learned potential PET-MAD, and partly relaxed in r²SCAN with the channel's inner planes held. The barriers use this stack's line-up, HSE06 edges for the channel, and dielectric-dependent PBE0 edges for the vibrating glass. The channel is two mirrored halves, whose backs are capped with hydrogen and face each other across a gap.", "check_against_measurements": {"summary": "Barriers for holes were compared with 18 photoemission values from three groups, mostly of simple oxides on GaN. A change of insulator within one group's values was 0.63 eV off, against 1.03 eV for predicting no change, but among the metal oxides alone it was hardly better than predicting no change. Barriers for electrons failed the same check (1.6 eV off, no better than no change), and oxynitrides, the interface's own dipole and the other properties are unchecked.", "properties": {"barrier for holes": {"bar": "missed, with an error in a change of 0.63 eV, where 0.5 was allowed and predicting no change gives 1.03", "least_change_taken_as_resolved": "0.65 eV"}}, "failed": {"barrier for electrons": "an error in a change of 1.63 eV, against a bar of 0.50 and 1.60 for predicting no change"}}, "known_limit": "Against 12 measured cases on GaN and SiC, ten of this method's conduction edges were within about 0.8 eV, as often high as low. MgO's was about 3 eV too low, and that of an oxide of Al and Ti 1.5 eV too high. So a change in the barrier for electrons between insulators was no better than predicting none.", "caveats": ["By our own rule, a cell is partly crystallised if its cations' strongest Bragg peak is over half a perfect crystal's. Glassy ones have 0.15 to 0.4 of it, and some lie between.", "The hybrid's gaps of these glasses can miss those of real films by about 2 eV either way. Silica's is 9.9 eV against a measured 8.9 (Afanas'ev and Stesmans, 2000), and MgO's barriers on GaN are 2.3 eV for holes and 0.1 for electrons, against a measured 1.2 and 2.8 (Supardan and colleagues, 2019)."], "against_photoemission": "This very pair wasn't compared. In the check's ZnO on GaN, the barrier for holes is 0.71 eV below one group's measured value. Nitrogen moves the valence edge, and this design may miss by another amount.", "quench_ps": 14.7, "partly_crystallised": false, "strongest_bragg_peak_of_the_cations": 0.267, "barriers_ev": {"electrons": -0.599, "holes": -0.313}, "r2scan_gap_at_one_k_point_ev": 0.602, "largest_force_left_ev_angstrom": 0.113, "structure_from_learned_potential": {"lattice_angstrom": [[9.567, 5.524, 0.0], [-9.567, 5.524, 0.0], [0.0, 0.0, 49.095]], "sites_fractional": [["Ga", 0.0037, 0.5026, 0.5713], ["Ga", 0.169, 0.8326, 0.5713], ["Ga", 0.0022, 0.0011, 0.5706], ["Ga", 0.1734, 0.3401, 0.5693], ["Ga", 0.3398, 0.674, 0.5719], ["Ga", 0.3397, 0.1716, 0.5719], ["Ga", 0.5074, 0.5018, 0.5676], ["Ga", 0.668, 0.8334, 0.5709], ["Ga", 0.507, 0.0045, 0.5731], ["Ga", 0.6746, 0.3368, 0.5705], ["Ga", 0.8346, 0.6689, 0.5731], ["Ga", 0.8396, 0.1691, 0.5709], ["N", 0.1712, 0.6695, 0.558], ["N", 0.3381, 0.0021, 0.5598], ["N", 0.1701, 0.1688, 0.5586], ["N", 0.3399, 0.5064, 0.5576], ["N", 0.5055, 0.8398, 0.5586], ["N", 0.5054, 0.3323, 0.5573], ["N", 0.6736, 0.6715, 0.5578], ["N", 0.8359, 0.0002, 0.5585], ["N", 0.6717, 0.1675, 0.5587], ["N", 0.8379, 0.5064, 0.5585], ["N", 0.0018, 0.8337, 0.5592], ["N", 0.0037, 0.335, 0.5578], ["Ga", 0.1673, 0.6669, 0.5186], ["Ga", 0.3343, 0.0002, 0.5192], ["Ga", 0.1673, 0.1667, 0.5185], ["Ga", 0.3339, 0.5015, 0.518], ["Ga", 0.5003, 0.8343, 0.5188], ["Ga", 0.5005, 0.3323, 0.518], ["Ga", 0.6687, 0.668, 0.5181], ["Ga", 0.8335, 1.0, 0.5185], ["Ga", 0.6668, 0.1662, 0.5187], ["Ga", 0.8341, 0.5014, 0.5187], ["Ga", 0.9999, 0.8326, 0.5189], ["Ga", 0.0001, 0.3337, 0.5182], ["N", 0.0, 0.5, 0.5056], ["N", 0.1667, 0.8333, 0.5056], ["N", 0.0, 0.0, 0.5056], ["N", 0.1667, 0.3333, 0.5056], ["N", 0.3333, 0.6667, 0.5056], ["N", 0.3333, 0.1667, 0.5056], ["N", 0.5, 0.5, 0.5056], ["N", 0.6667, 0.8333, 0.5056], ["N", 0.5, 0.0, 0.5056], ["N", 0.6667, 0.3333, 0.5056], ["N", 0.8333, 0.6667, 0.5056], ["N", 0.8333, 0.1667, 0.5056], ["Ga", 0.0, 0.5, 0.4657], ["Ga", 0.1667, 0.8333, 0.4657], ["Ga", 0.0, 0.0, 0.4657], ["Ga", 0.1667, 0.3333, 0.4657], ["Ga", 0.3333, 0.6667, 0.4657], ["Ga", 0.3333, 0.1667, 0.4657], ["Ga", 0.5, 0.5, 0.4657], ["Ga", 0.6667, 0.8333, 0.4657], ["Ga", 0.5, 0.0, 0.4657], ["Ga", 0.6667, 0.3333, 0.4657], ["Ga", 0.8333, 0.6667, 0.4657], ["Ga", 0.8333, 0.1667, 0.4657], ["N", 0.1667, 0.6667, 0.4527], ["N", 0.3333, 1.0, 0.4527], ["N", 0.1667, 0.1667, 0.4527], ["N", 0.3333, 0.5, 0.4527], ["N", 0.5, 0.8333, 0.4527], ["N", 0.5, 0.3333, 0.4527], ["N", 0.6667, 0.6667, 0.4527], ["N", 0.8333, 1.0, 0.4527], ["N", 0.6667, 0.1667, 0.4527], ["N", 0.8333, 0.5, 0.4527], ["N", 0.0, 0.8333, 0.4527], ["N", 1.0, 0.3333, 0.4527], ["Ga", 0.1667, 0.6667, 0.4128], ["Ga", 0.3333, 1.0, 0.4128], ["Ga", 0.1667, 0.1667, 0.4128], ["Ga", 0.3333, 0.5, 0.4128], ["Ga", 0.5, 0.8333, 0.4128], ["Ga", 0.5, 0.3333, 0.4128], ["Ga", 0.6667, 0.6667, 0.4128], ["Ga", 0.8333, 1.0, 0.4128], ["Ga", 0.6667, 0.1667, 0.4128], ["Ga", 0.8333, 0.5, 0.4128], ["Ga", 0.0, 0.8333, 0.4128], ["Ga", 1.0, 0.3333, 0.4128], ["N", 0.0, 0.5, 0.3998], ["N", 0.1667, 0.8333, 0.3998], ["N", 0.0, 0.0, 0.3998], ["N", 0.1667, 0.3333, 0.3998], ["N", 0.3333, 0.6667, 0.3998], ["N", 0.3333, 0.1667, 0.3998], ["N", 0.5, 0.5, 0.3998], ["N", 0.6667, 0.8333, 0.3998], ["N", 0.5, 0.0, 0.3998], ["N", 0.6667, 0.3333, 0.3998], ["N", 0.8333, 0.6667, 0.3998], ["N", 0.8333, 0.1667, 0.3998], ["Ga", 0.0, 0.5, 0.3599], ["Ga", 0.1667, 0.8333, 0.3599], ["Ga", 0.0, 0.0, 0.3599], ["Ga", 0.1667, 0.3333, 0.3599], ["Ga", 0.3333, 0.6667, 0.3599], ["Ga", 0.3333, 0.1667, 0.3599], ["Ga", 0.5, 0.5, 0.3599], ["Ga", 0.6667, 0.8333, 0.3599], ["Ga", 0.5, 0.0, 0.3599], ["Ga", 0.6667, 0.3333, 0.3599], ["Ga", 0.8333, 0.6667, 0.3599], ["Ga", 0.8333, 0.1667, 0.3599], ["N", 0.1667, 0.6667, 0.3469], ["N", 0.3333, 1.0, 0.3469], ["N", 0.1667, 0.1667, 0.3469], ["N", 0.3333, 0.5, 0.3469], ["N", 0.5, 0.8333, 0.3469], ["N", 0.5, 0.3333, 0.3469], ["N", 0.6667, 0.6667, 0.3469], ["N", 0.8333, 1.0, 0.3469], ["N", 0.6667, 0.1667, 0.3469], ["N", 0.8333, 0.5, 0.3469], ["N", 0.0, 0.8333, 0.3469], ["N", 1.0, 0.3333, 0.3469], ["H", 0.3333, 1.0, 0.3261], ["H", 0.1667, 0.1667, 0.3261], ["H", 0.3333, 0.5, 0.3261], ["H", 0.5, 0.8333, 0.3261], ["H", 0.6667, 0.6667, 0.3261], ["H", 0.6667, 0.1667, 0.3261], ["H", 0.8333, 0.5, 0.3261], ["H", 0.0, 0.8333, 0.3261], ["H", 1.0, 0.3333, 0.3261], ["Ga", 0.9996, 0.4992, 0.9999], ["Ga", 0.169, 0.831, 0.0002], ["Ga", 0.9997, 0.0009, 0.0016], ["Ga", 0.1639, 0.3297, 0.0008], ["Ga", 0.3321, 0.6583, 0.9983], ["Ga", 0.3312, 0.166, 0.0024], ["Ga", 0.5012, 0.4967, 0.0018], ["Ga", 0.6654, 0.8309, 0.0017], ["Ga", 0.5032, 0.9977, 0.9992], ["Ga", 0.6647, 0.3316, 0.9987], ["Ga", 0.8356, 0.6675, 0.9997], ["Ga", 0.8317, 0.1649, 0.0003], ["N", 0.1679, 0.6641, 0.0124], ["N", 0.335, 0.9979, 0.0128], ["N", 0.1646, 0.166, 0.0142], ["N", 0.3324, 0.495, 0.0134], ["N", 0.4963, 0.8283, 0.0129], ["N", 0.5004, 0.3307, 0.0138], ["N", 0.6689, 0.6647, 0.0133], ["N", 0.8317, 0.9983, 0.0138], ["N", 0.6655, 0.166, 0.0126], ["N", 0.8329, 0.4995, 0.0123], ["N", 0.0021, 0.8326, 0.0127], ["N", 0.9992, 0.3331, 0.013], ["Ga", 0.1672, 0.6662, 0.0525], ["Ga", 0.334, 0.9994, 0.0528], ["Ga", 0.1665, 0.167, 0.0536], ["Ga", 0.3331, 0.4998, 0.053], ["Ga", 0.4989, 0.8326, 0.0527], ["Ga", 0.5008, 0.3332, 0.0533], ["Ga", 0.6675, 0.6666, 0.0532], ["Ga", 0.8331, 0.0001, 0.0533], ["Ga", 0.6663, 0.1667, 0.0526], ["Ga", 0.8332, 0.4997, 0.0525], ["Ga", 0.0003, 0.833, 0.0529], ["Ga", 0.9999, 0.3334, 0.0529], ["N", 0.0, 0.5, 0.0659], ["N", 0.1667, 0.8333, 0.0659], ["N", 0.0, 0.0, 0.0659], ["N", 0.1667, 0.3333, 0.0659], ["N", 0.3333, 0.6667, 0.0659], ["N", 0.3333, 0.1667, 0.0659], ["N", 0.5, 0.5, 0.0659], ["N", 0.6667, 0.8333, 0.0659], ["N", 0.5, 0.0, 0.0659], ["N", 0.6667, 0.3333, 0.0659], ["N", 0.8333, 0.6667, 0.0659], ["N", 0.8333, 0.1667, 0.0659], ["Ga", 0.0, 0.5, 0.1058], ["Ga", 0.1667, 0.8333, 0.1058], ["Ga", 0.0, 0.0, 0.1058], ["Ga", 0.1667, 0.3333, 0.1058], ["Ga", 0.3333, 0.6667, 0.1058], ["Ga", 0.3333, 0.1667, 0.1058], ["Ga", 0.5, 0.5, 0.1058], ["Ga", 0.6667, 0.8333, 0.1058], ["Ga", 0.5, 0.0, 0.1058], ["Ga", 0.6667, 0.3333, 0.1058], ["Ga", 0.8333, 0.6667, 0.1058], ["Ga", 0.8333, 0.1667, 0.1058], ["N", 0.1667, 0.6667, 0.1188], ["N", 0.3333, 1.0, 0.1188], ["N", 0.1667, 0.1667, 0.1188], ["N", 0.3333, 0.5, 0.1188], ["N", 0.5, 0.8333, 0.1188], ["N", 0.5, 0.3333, 0.1188], ["N", 0.6667, 0.6667, 0.1188], ["N", 0.8333, 1.0, 0.1188], ["N", 0.6667, 0.1667, 0.1188], ["N", 0.8333, 0.5, 0.1188], ["N", 0.0, 0.8333, 0.1188], ["N", 1.0, 0.3333, 0.1188], ["Ga", 0.1667, 0.6667, 0.1587], ["Ga", 0.3333, 1.0, 0.1587], ["Ga", 0.1667, 0.1667, 0.1587], ["Ga", 0.3333, 0.5, 0.1587], ["Ga", 0.5, 0.8333, 0.1587], ["Ga", 0.5, 0.3333, 0.1587], ["Ga", 0.6667, 0.6667, 0.1587], ["Ga", 0.8333, 1.0, 0.1587], ["Ga", 0.6667, 0.1667, 0.1587], ["Ga", 0.8333, 0.5, 0.1587], ["Ga", 0.0, 0.8333, 0.1587], ["Ga", 1.0, 0.3333, 0.1587], ["N", 0.0, 0.5, 0.1717], ["N", 0.1667, 0.8333, 0.1717], ["N", 0.0, 0.0, 0.1717], ["N", 0.1667, 0.3333, 0.1717], ["N", 0.3333, 0.6667, 0.1717], ["N", 0.3333, 0.1667, 0.1717], ["N", 0.5, 0.5, 0.1717], ["N", 0.6667, 0.8333, 0.1717], ["N", 0.5, 0.0, 0.1717], ["N", 0.6667, 0.3333, 0.1717], ["N", 0.8333, 0.6667, 0.1717], ["N", 0.8333, 0.1667, 0.1717], ["Ga", 0.0, 0.5, 0.2116], ["Ga", 0.1667, 0.8333, 0.2116], ["Ga", 0.0, 0.0, 0.2116], ["Ga", 0.1667, 0.3333, 0.2116], ["Ga", 0.3333, 0.6667, 0.2116], ["Ga", 0.3333, 0.1667, 0.2116], ["Ga", 0.5, 0.5, 0.2116], ["Ga", 0.6667, 0.8333, 0.2116], ["Ga", 0.5, 0.0, 0.2116], ["Ga", 0.6667, 0.3333, 0.2116], ["Ga", 0.8333, 0.6667, 0.2116], ["Ga", 0.8333, 0.1667, 0.2116], ["N", 0.1667, 0.6667, 0.2246], ["N", 0.3333, 1.0, 0.2246], ["N", 0.1667, 0.1667, 0.2246], ["N", 0.3333, 0.5, 0.2246], ["N", 0.5, 0.8333, 0.2246], ["N", 0.5, 0.3333, 0.2246], ["N", 0.6667, 0.6667, 0.2246], ["N", 0.8333, 1.0, 0.2246], ["N", 0.6667, 0.1667, 0.2246], ["N", 0.8333, 0.5, 0.2246], ["N", 0.0, 0.8333, 0.2246], ["N", 1.0, 0.3333, 0.2246], ["H", 0.3333, 1.0, 0.2454], ["H", 0.1667, 0.1667, 0.2454], ["H", 0.3333, 0.5, 0.2454], ["H", 0.5, 0.8333, 0.2454], ["H", 0.6667, 0.6667, 0.2454], ["H", 0.6667, 0.1667, 0.2454], ["H", 0.8333, 0.5, 0.2454], ["H", 0.0, 0.8333, 0.2454], ["H", 1.0, 0.3333, 0.2454], ["O", 0.8118, 0.3, 0.7417], ["Zn", 0.3649, 0.6222, 0.7814], ["O", 0.1716, 0.1394, 0.8131], ["Zn", 0.4684, 0.402, 0.7743], ["O", 0.9777, 0.1856, 0.7718], ["Zn", 0.2503, 0.4059, 0.672], ["O", 0.9761, 0.5123, 0.7808], ["O", 0.1901, 0.3562, 0.6081], ["O", 0.5019, 0.4964, 0.9636], ["Zn", 0.3751, 0.0079, 0.6956], ["Zn", 0.6336, 0.3086, 0.7457], ["O", 0.3376, 0.7371, 0.8434], ["O", 0.1611, 0.3277, 0.9617], ["Zn", 0.0148, 0.6917, 0.8938], ["O", 0.001, 0.9979, 0.6097], ["Zn", 0.4055, 0.4737, 0.8276], ["O", 0.2724, 0.4273, 0.8578], ["N", 0.3425, 0.1812, 0.6114], ["O", 0.6858, 0.142, 0.8873], ["Zn", 0.9166, 0.1094, 0.7364], ["O", 0.0503, 0.2047, 0.7092], ["O", 0.6599, 0.3493, 0.9615], ["O", 0.8272, 0.6719, 0.6131], ["Zn", 0.0869, 0.8068, 0.6772], ["O", 0.5762, 0.077, 0.693], ["O", 0.4517, 0.0633, 0.8225], ["O", 0.2293, 0.465, 0.8019], ["O", 0.3203, 0.1637, 0.965], ["Zn", 0.6284, 0.9364, 0.6835], ["Zn", 0.1661, 0.2757, 0.7888], ["Zn", 0.8597, 0.3347, 0.8345], ["Zn", 0.9537, 0.7409, 0.84], ["O", 0.8153, 0.5122, 0.9068], ["Zn", 0.6588, 0.109, 0.7296], ["N", 0.0179, 0.9051, 0.6968], ["Zn", 0.6014, 0.8529, 0.7579], ["Zn", 0.8665, 0.1335, 0.8907], ["O", 0.3601, 0.965, 0.8725], ["O", 0.9498, 0.3191, 0.9077], ["O", 0.297, 0.7584, 0.7744], ["Zn", 0.8289, 0.8497, 0.629], ["N", 0.1101, 0.8231, 0.8163], ["Zn", 0.2024, 0.5375, 0.8371], ["O", 0.5195, 0.0137, 0.6131], ["O", 0.1341, 0.2133, 0.6572], ["Zn", 0.4908, 0.648, 0.6247], ["Zn", 0.6698, 0.4849, 0.628], ["Zn", 0.5149, 0.1874, 0.6257], ["N", 0.3265, 0.6357, 0.9591], ["N", 0.3445, 0.6822, 0.6107], ["O", 0.0173, 0.4738, 0.8508], ["Zn", 0.0062, 0.4772, 0.6807], ["Zn", 0.8286, 0.0435, 0.7962], ["O", 0.7879, 0.5938, 0.8168], ["Zn", 0.8277, 0.4986, 0.946], ["Ga", 0.647, 0.8284, 0.8946], ["O", 0.7245, 0.9736, 0.7294], ["Zn", 0.0597, 0.8478, 0.7325], ["Zn", 0.83, 0.8509, 0.6878], ["Zn", 0.4882, 0.808, 0.9479], ["Zn", 0.2761, 0.6987, 0.6829], ["O", 0.1621, 0.8348, 0.6101], ["N", 0.9155, 0.7692, 0.8767], ["Zn", 0.2969, 0.0747, 0.8928], ["O", 0.2826, 0.8654, 0.6643], ["O", 0.5045, 0.8573, 0.9086], ["O", 0.6606, 0.8229, 0.6092], ["Zn", 0.9237, 0.1686, 0.6753], ["Zn", 0.7721, 0.34, 0.8918], ["O", 0.6414, 0.3762, 0.7084], ["Zn", 0.1785, 0.011, 0.6203], ["Ga", 0.6342, 0.4365, 0.8343], ["O", 0.2694, 0.8598, 0.7219], ["Zn", 0.3378, 0.0076, 0.95], ["Zn", 0.3609, 0.1798, 0.8259], ["O", 0.6912, 0.3361, 0.608], ["O", 0.1717, 0.8305, 0.9612], ["O", 0.1837, 0.5274, 0.6596], ["Zn", 0.3371, 0.8408, 0.6274], ["Zn", 0.8277, 0.9981, 0.948], ["Zn", 0.0179, 0.8561, 0.9474], ["Zn", 0.4048, 0.4014, 0.8836], ["O", 0.9732, 0.624, 0.6649], ["O", 0.5213, 0.6507, 0.806], ["O", 0.5251, 0.1083, 0.7578], ["Zn", 0.5853, 0.0906, 0.7952], ["O", 0.2886, 0.3271, 0.7555], ["Zn", 0.5618, 0.0557, 0.918], ["Zn", 0.5466, 0.1158, 0.8587], ["Zn", 0.9073, 0.3157, 0.7769], ["N", 0.8799, 0.9029, 0.8049], ["O", 0.8373, 0.1624, 0.9631], ["Zn", 0.5233, 0.8046, 0.8282], ["Zn", 0.4715, 0.3438, 0.6888], ["O", 0.6521, 0.4826, 0.7591], ["Ga", 0.3368, 0.478, 0.9474], ["Zn", 0.122, 0.6895, 0.7938], ["Ga", 0.1782, 0.5245, 0.6221], ["O", 0.787, 0.1997, 0.8068], ["Zn", 0.2704, 0.6946, 0.736], ["O", 0.4694, 0.7512, 0.6866], ["O", 0.6935, 0.3246, 0.8511], ["Ga", 0.3557, 0.3495, 0.623], ["Zn", 0.2551, 0.148, 0.741], ["Zn", 0.1705, 0.1657, 0.9429], ["N", 0.9801, 0.0911, 0.8658], ["N", 0.8188, 0.956, 0.9105], ["Zn", 0.7165, 0.7221, 0.806], ["Zn", 0.7279, 0.6163, 0.8877], ["O", 0.9213, 0.6488, 0.7405], ["Ga", 0.9674, 0.9515, 0.8916], ["O", 0.3763, 0.4469, 0.7037], ["Zn", 0.0783, 0.4803, 0.8884], ["N", 0.1609, 0.6624, 0.904], ["O", 0.661, 0.8488, 0.8566], ["O", 0.4581, 0.6775, 0.7439], ["O", 0.9952, 0.4997, 0.9613], ["O", 0.4959, 0.9829, 0.961], ["N", 0.1619, 0.9805, 0.762], ["Zn", 0.1589, 0.2191, 0.8534], ["N", 0.8629, 0.2993, 0.6663], ["Ga", 0.5008, 0.636, 0.7087], ["Zn", 0.133, 0.0997, 0.6887], ["O", 0.682, 0.6826, 0.7036], ["Zn", 0.6663, 0.667, 0.9467], ["N", 0.0083, 0.4996, 0.6093], ["O", 0.5697, 0.33, 0.6551], ["Zn", 0.3241, 0.9486, 0.7599], ["Zn", 0.9838, 0.326, 0.9463], ["O", 0.8438, 0.6813, 0.9603], ["Zn", 0.1739, 0.6565, 0.9433], ["Zn", 0.831, 0.5661, 0.7786], ["N", 0.1381, 0.5273, 0.7162], ["O", 0.3269, 0.2094, 0.8653], ["Zn", 0.3321, 0.7843, 0.8851], ["O", 0.8505, 0.1625, 0.6091], ["O", 0.4465, 0.1408, 0.9203], ["O", 0.5782, 0.5071, 0.8627], ["N", 0.4797, 0.3626, 0.8111], ["Zn", 0.1991, 0.3904, 0.7266], ["Zn", 0.6889, 0.0005, 0.6278], ["O", 0.3406, 0.3562, 0.9213], ["O", 0.3253, 0.1566, 0.7032], ["O", 0.0018, 0.0079, 0.9639], ["Ga", 0.0761, 0.9579, 0.7972], ["Zn", 0.2827, 0.8854, 0.836], ["Zn", 0.7435, 0.5708, 0.7215], ["Zn", 0.8576, 0.337, 0.6278], ["Zn", 0.9934, 0.6518, 0.6263], ["Zn", 0.9782, 0.5051, 0.7369], ["O", 0.616, 0.9279, 0.7931], ["O", 0.6032, 0.6551, 0.91], ["O", 0.5206, 0.496, 0.6048], ["O", 0.122, 0.0034, 0.9158], ["Zn", 0.8534, 0.9486, 0.8425], ["O", 0.6635, 0.8274, 0.9639], ["Zn", 0.0231, 0.1778, 0.6246], ["N", 0.7909, 0.9655, 0.6603], ["Zn", 0.6947, 0.2849, 0.6803], ["Zn", 0.4852, 0.3101, 0.9435], ["O", 0.4163, 0.4824, 0.6494]]}, "structure_after_r2scan": {"lattice_angstrom": [[9.567, 5.524, 0.0], [-9.567, 5.524, 0.0], [0.0, 0.0, 49.095]], "sites_fractional": [["Ga", 0.9997, 0.5003, 0.5714], ["Ga", 0.1656, 0.8301, 0.5713], ["Ga", 0.9992, 0.9992, 0.5712], ["Ga", 0.1699, 0.338, 0.5696], ["Ga", 0.3366, 0.6713, 0.5722], ["Ga", 0.3362, 0.1695, 0.5724], ["Ga", 0.5017, 0.4979, 0.5686], ["Ga", 0.6641, 0.8301, 0.5714], ["Ga", 0.5037, 0.0023, 0.573], ["Ga", 0.6711, 0.3342, 0.5703], ["Ga", 0.8309, 0.6663, 0.5732], ["Ga", 0.8369, 0.1672, 0.5713], ["N", 0.1683, 0.6672, 0.558], ["N", 0.3351, 0.0001, 0.5597], ["N", 0.1668, 0.167, 0.5588], ["N", 0.3363, 0.504, 0.5576], ["N", 0.5024, 0.8373, 0.5586], ["N", 0.5021, 0.3302, 0.5574], ["N", 0.6689, 0.6678, 0.5581], ["N", 0.8326, 0.9977, 0.5588], ["N", 0.6692, 0.1654, 0.5586], ["N", 0.8345, 0.5042, 0.5583], ["N", 0.9985, 0.832, 0.5592], ["N", 0.0008, 0.3331, 0.5578], ["Ga", 0.1671, 0.6667, 0.5187], ["Ga", 0.334, 0.0001, 0.5193], ["Ga", 0.1669, 0.1666, 0.5188], ["Ga", 0.3336, 0.5012, 0.5182], ["Ga", 0.5001, 0.834, 0.5189], ["Ga", 0.5, 0.3322, 0.5182], ["Ga", 0.6679, 0.6674, 0.5185], ["Ga", 0.8331, 0.9997, 0.5188], ["Ga", 0.6666, 0.1659, 0.5188], ["Ga", 0.8337, 0.5013, 0.5187], ["Ga", 0.9994, 0.8325, 0.519], ["Ga", 0.9998, 0.3334, 0.5184], ["N", 0.0, 0.5, 0.5056], ["N", 0.1667, 0.8333, 0.5056], ["N", 0.0, 0.0, 0.5056], ["N", 0.1667, 0.3333, 0.5056], ["N", 0.3333, 0.6667, 0.5056], ["N", 0.3333, 0.1667, 0.5056], ["N", 0.5, 0.5, 0.5056], ["N", 0.6667, 0.8333, 0.5056], ["N", 0.5, 0.0, 0.5056], ["N", 0.6667, 0.3333, 0.5056], ["N", 0.8333, 0.6667, 0.5056], ["N", 0.8333, 0.1667, 0.5056], ["Ga", 0.0, 0.5, 0.4657], ["Ga", 0.1667, 0.8333, 0.4657], ["Ga", 0.0, 0.0, 0.4657], ["Ga", 0.1667, 0.3333, 0.4657], ["Ga", 0.3333, 0.6667, 0.4657], ["Ga", 0.3333, 0.1667, 0.4657], ["Ga", 0.5, 0.5, 0.4657], ["Ga", 0.6667, 0.8333, 0.4657], ["Ga", 0.5, 0.0, 0.4657], ["Ga", 0.6667, 0.3333, 0.4657], ["Ga", 0.8333, 0.6667, 0.4657], ["Ga", 0.8333, 0.1667, 0.4657], ["N", 0.1667, 0.6667, 0.4527], ["N", 0.3333, 1.0, 0.4527], ["N", 0.1667, 0.1667, 0.4527], ["N", 0.3333, 0.5, 0.4527], ["N", 0.5, 0.8333, 0.4527], ["N", 0.5, 0.3333, 0.4527], ["N", 0.6667, 0.6667, 0.4527], ["N", 0.8333, 1.0, 0.4527], ["N", 0.6667, 0.1667, 0.4527], ["N", 0.8333, 0.5, 0.4527], ["N", 0.0, 0.8333, 0.4527], ["N", 1.0, 0.3333, 0.4527], ["Ga", 0.1667, 0.6667, 0.4128], ["Ga", 0.3333, 1.0, 0.4128], ["Ga", 0.1667, 0.1667, 0.4128], ["Ga", 0.3333, 0.5, 0.4128], ["Ga", 0.5, 0.8333, 0.4128], ["Ga", 0.5, 0.3333, 0.4128], ["Ga", 0.6667, 0.6667, 0.4128], ["Ga", 0.8333, 1.0, 0.4128], ["Ga", 0.6667, 0.1667, 0.4128], ["Ga", 0.8333, 0.5, 0.4128], ["Ga", 0.0, 0.8333, 0.4128], ["Ga", 1.0, 0.3333, 0.4128], ["N", 0.0, 0.5, 0.3998], ["N", 0.1667, 0.8333, 0.3998], ["N", 0.0, 0.0, 0.3998], ["N", 0.1667, 0.3333, 0.3998], ["N", 0.3333, 0.6667, 0.3998], ["N", 0.3333, 0.1667, 0.3998], ["N", 0.5, 0.5, 0.3998], ["N", 0.6667, 0.8333, 0.3998], ["N", 0.5, 0.0, 0.3998], ["N", 0.6667, 0.3333, 0.3998], ["N", 0.8333, 0.6667, 0.3998], ["N", 0.8333, 0.1667, 0.3998], ["Ga", 0.0, 0.5, 0.3599], ["Ga", 0.1667, 0.8333, 0.3599], ["Ga", 0.0, 0.0, 0.3599], ["Ga", 0.1667, 0.3333, 0.3599], ["Ga", 0.3333, 0.6667, 0.3599], ["Ga", 0.3333, 0.1667, 0.3599], ["Ga", 0.5, 0.5, 0.3599], ["Ga", 0.6667, 0.8333, 0.3599], ["Ga", 0.5, 0.0, 0.3599], ["Ga", 0.6667, 0.3333, 0.3599], ["Ga", 0.8333, 0.6667, 0.3599], ["Ga", 0.8333, 0.1667, 0.3599], ["N", 0.1667, 0.6667, 0.3469], ["N", 0.3333, 1.0, 0.3469], ["N", 0.1667, 0.1667, 0.3469], ["N", 0.3333, 0.5, 0.3469], ["N", 0.5, 0.8333, 0.3469], ["N", 0.5, 0.3333, 0.3469], ["N", 0.6667, 0.6667, 0.3469], ["N", 0.8333, 1.0, 0.3469], ["N", 0.6667, 0.1667, 0.3469], ["N", 0.8333, 0.5, 0.3469], ["N", 0.0, 0.8333, 0.3469], ["N", 1.0, 0.3333, 0.3469], ["H", 0.3333, 1.0, 0.3261], ["H", 0.1667, 0.1667, 0.3261], ["H", 0.3333, 0.5, 0.3261], ["H", 0.5, 0.8333, 0.3261], ["H", 0.6667, 0.6667, 0.3261], ["H", 0.6667, 0.1667, 0.3261], ["H", 0.8333, 0.5, 0.3261], ["H", 0.0, 0.8333, 0.3261], ["H", 1.0, 0.3333, 0.3261], ["Ga", 0.999, 0.501, 0.9995], ["Ga", 0.1679, 0.8326, 0.9997], ["Ga", 0.9988, 0.0022, 0.0013], ["Ga", 0.1629, 0.3312, 0.0005], ["Ga", 0.3314, 0.6605, 0.998], ["Ga", 0.3301, 0.1674, 0.0023], ["Ga", 0.5004, 0.4982, 0.0015], ["Ga", 0.6641, 0.8326, 0.0015], ["Ga", 0.501, 0.9989, 0.9993], ["Ga", 0.6639, 0.3334, 0.9987], ["Ga", 0.8348, 0.6695, 0.9994], ["Ga", 0.8313, 0.167, 0.0], ["N", 0.1673, 0.666, 0.0123], ["N", 0.3332, 0.9993, 0.0129], ["N", 0.1636, 0.1675, 0.0142], ["N", 0.3317, 0.4967, 0.0132], ["N", 0.4954, 0.8296, 0.013], ["N", 0.4995, 0.3323, 0.0139], ["N", 0.668, 0.6664, 0.0132], ["N", 0.831, 0.0, 0.0137], ["N", 0.6649, 0.1676, 0.0126], ["N", 0.8325, 0.5015, 0.0123], ["N", 0.0015, 0.8342, 0.0127], ["N", 0.9987, 0.335, 0.013], ["Ga", 0.1671, 0.6665, 0.0523], ["Ga", 0.3336, 0.9994, 0.0527], ["Ga", 0.1662, 0.1672, 0.0535], ["Ga", 0.3329, 0.4999, 0.0528], ["Ga", 0.4987, 0.8327, 0.0526], ["Ga", 0.5006, 0.3334, 0.0531], ["Ga", 0.6674, 0.6667, 0.053], ["Ga", 0.833, 0.0004, 0.0531], ["Ga", 0.6662, 0.1669, 0.0524], ["Ga", 0.8331, 0.5001, 0.0523], ["Ga", 0.0003, 0.8332, 0.0527], ["Ga", 0.9998, 0.3337, 0.0527], ["N", 0.0, 0.5, 0.0659], ["N", 0.1667, 0.8333, 0.0659], ["N", 0.0, 0.0, 0.0659], ["N", 0.1667, 0.3333, 0.0659], ["N", 0.3333, 0.6667, 0.0659], ["N", 0.3333, 0.1667, 0.0659], ["N", 0.5, 0.5, 0.0659], ["N", 0.6667, 0.8333, 0.0659], ["N", 0.5, 0.0, 0.0659], ["N", 0.6667, 0.3333, 0.0659], ["N", 0.8333, 0.6667, 0.0659], ["N", 0.8333, 0.1667, 0.0659], ["Ga", 0.0, 0.5, 0.1058], ["Ga", 0.1667, 0.8333, 0.1058], ["Ga", 0.0, 0.0, 0.1058], ["Ga", 0.1667, 0.3333, 0.1058], ["Ga", 0.3333, 0.6667, 0.1058], ["Ga", 0.3333, 0.1667, 0.1058], ["Ga", 0.5, 0.5, 0.1058], ["Ga", 0.6667, 0.8333, 0.1058], ["Ga", 0.5, 0.0, 0.1058], ["Ga", 0.6667, 0.3333, 0.1058], ["Ga", 0.8333, 0.6667, 0.1058], ["Ga", 0.8333, 0.1667, 0.1058], ["N", 0.1667, 0.6667, 0.1188], ["N", 0.3333, 1.0, 0.1188], ["N", 0.1667, 0.1667, 0.1188], ["N", 0.3333, 0.5, 0.1188], ["N", 0.5, 0.8333, 0.1188], ["N", 0.5, 0.3333, 0.1188], ["N", 0.6667, 0.6667, 0.1188], ["N", 0.8333, 1.0, 0.1188], ["N", 0.6667, 0.1667, 0.1188], ["N", 0.8333, 0.5, 0.1188], ["N", 0.0, 0.8333, 0.1188], ["N", 1.0, 0.3333, 0.1188], ["Ga", 0.1667, 0.6667, 0.1587], ["Ga", 0.3333, 1.0, 0.1587], ["Ga", 0.1667, 0.1667, 0.1587], ["Ga", 0.3333, 0.5, 0.1587], ["Ga", 0.5, 0.8333, 0.1587], ["Ga", 0.5, 0.3333, 0.1587], ["Ga", 0.6667, 0.6667, 0.1587], ["Ga", 0.8333, 1.0, 0.1587], ["Ga", 0.6667, 0.1667, 0.1587], ["Ga", 0.8333, 0.5, 0.1587], ["Ga", 0.0, 0.8333, 0.1587], ["Ga", 1.0, 0.3333, 0.1587], ["N", 0.0, 0.5, 0.1717], ["N", 0.1667, 0.8333, 0.1717], ["N", 0.0, 0.0, 0.1717], ["N", 0.1667, 0.3333, 0.1717], ["N", 0.3333, 0.6667, 0.1717], ["N", 0.3333, 0.1667, 0.1717], ["N", 0.5, 0.5, 0.1717], ["N", 0.6667, 0.8333, 0.1717], ["N", 0.5, 0.0, 0.1717], ["N", 0.6667, 0.3333, 0.1717], ["N", 0.8333, 0.6667, 0.1717], ["N", 0.8333, 0.1667, 0.1717], ["Ga", 0.0, 0.5, 0.2116], ["Ga", 0.1667, 0.8333, 0.2116], ["Ga", 0.0, 0.0, 0.2116], ["Ga", 0.1667, 0.3333, 0.2116], ["Ga", 0.3333, 0.6667, 0.2116], ["Ga", 0.3333, 0.1667, 0.2116], ["Ga", 0.5, 0.5, 0.2116], ["Ga", 0.6667, 0.8333, 0.2116], ["Ga", 0.5, 0.0, 0.2116], ["Ga", 0.6667, 0.3333, 0.2116], ["Ga", 0.8333, 0.6667, 0.2116], ["Ga", 0.8333, 0.1667, 0.2116], ["N", 0.1667, 0.6667, 0.2246], ["N", 0.3333, 1.0, 0.2246], ["N", 0.1667, 0.1667, 0.2246], ["N", 0.3333, 0.5, 0.2246], ["N", 0.5, 0.8333, 0.2246], ["N", 0.5, 0.3333, 0.2246], ["N", 0.6667, 0.6667, 0.2246], ["N", 0.8333, 1.0, 0.2246], ["N", 0.6667, 0.1667, 0.2246], ["N", 0.8333, 0.5, 0.2246], ["N", 0.0, 0.8333, 0.2246], ["N", 1.0, 0.3333, 0.2246], ["H", 0.3333, 1.0, 0.2454], ["H", 0.1667, 0.1667, 0.2454], ["H", 0.3333, 0.5, 0.2454], ["H", 0.5, 0.8333, 0.2454], ["H", 0.6667, 0.6667, 0.2454], ["H", 0.6667, 0.1667, 0.2454], ["H", 0.8333, 0.5, 0.2454], ["H", 0.0, 0.8333, 0.2454], ["H", 1.0, 0.3333, 0.2454], ["O", 0.8012, 0.3216, 0.7414], ["Zn", 0.3623, 0.6447, 0.7813], ["O", 0.1673, 0.1569, 0.8127], ["Zn", 0.4608, 0.4237, 0.7748], ["O", 0.9736, 0.2042, 0.7703], ["Zn", 0.2451, 0.4127, 0.6734], ["O", 0.9701, 0.5292, 0.7805], ["O", 0.1812, 0.3544, 0.6082], ["O", 0.5004, 0.4991, 0.9635], ["Zn", 0.3689, 0.0198, 0.6949], ["Zn", 0.6169, 0.3228, 0.7449], ["O", 0.3355, 0.7534, 0.8419], ["O", 0.1608, 0.3307, 0.9617], ["Zn", 0.0128, 0.6818, 0.8921], ["O", 0.9961, 0.9949, 0.6104], ["Zn", 0.3988, 0.4933, 0.8289], ["O", 0.2578, 0.4408, 0.86], ["N", 0.335, 0.1748, 0.6115], ["O", 0.6923, 0.1562, 0.8849], ["Zn", 0.9212, 0.1229, 0.7352], ["O", 0.0469, 0.2163, 0.706], ["O", 0.659, 0.3548, 0.9618], ["O", 0.819, 0.6666, 0.6129], ["Zn", 0.0836, 0.8169, 0.6766], ["O", 0.5693, 0.0879, 0.6931], ["O", 0.4503, 0.0819, 0.8219], ["O", 0.2277, 0.4828, 0.8015], ["O", 0.3195, 0.1669, 0.965], ["Zn", 0.6188, 0.9464, 0.6837], ["Zn", 0.1603, 0.2921, 0.7885], ["Zn", 0.8584, 0.3551, 0.8331], ["Zn", 0.9522, 0.7528, 0.8399], ["O", 0.8131, 0.5167, 0.9069], ["Zn", 0.6598, 0.131, 0.729], ["N", 0.0115, 0.916, 0.6951], ["Zn", 0.5983, 0.8726, 0.7568], ["Zn", 0.8677, 0.1397, 0.8904], ["O", 0.3684, 0.98, 0.8725], ["O", 0.9602, 0.3289, 0.9065], ["O", 0.2895, 0.7754, 0.7734], ["Zn", 0.8226, 0.8458, 0.6285], ["N", 0.1093, 0.8443, 0.8162], ["Zn", 0.194, 0.5572, 0.835], ["O", 0.514, 0.01, 0.6126], ["O", 0.1627, 0.2246, 0.6535], ["Zn", 0.4809, 0.6377, 0.6255], ["Zn", 0.6546, 0.4778, 0.6267], ["Zn", 0.5072, 0.1831, 0.6256], ["N", 0.3264, 0.6397, 0.9589], ["N", 0.3389, 0.6776, 0.611], ["O", 0.0136, 0.4879, 0.8512], ["Zn", 0.0005, 0.481, 0.6817], ["Zn", 0.8244, 0.0616, 0.7954], ["O", 0.7839, 0.6108, 0.8163], ["Zn", 0.8269, 0.5026, 0.9457], ["Ga", 0.6459, 0.8336, 0.8941], ["O", 0.725, 0.9944, 0.7289], ["Zn", 0.0552, 0.863, 0.7314], ["Zn", 0.823, 0.86, 0.6865], ["Zn", 0.4872, 0.8149, 0.9473], ["Zn", 0.2657, 0.7045, 0.6814], ["O", 0.1557, 0.8284, 0.6097], ["N", 0.9169, 0.7712, 0.8773], ["Zn", 0.2942, 0.0836, 0.892], ["O", 0.2789, 0.8749, 0.6632], ["O", 0.5035, 0.8638, 0.908], ["O", 0.6538, 0.8181, 0.6097], ["Zn", 0.8994, 0.1687, 0.6767], ["Zn", 0.7914, 0.3548, 0.8904], ["O", 0.6331, 0.3931, 0.7074], ["Zn", 0.1736, 0.0032, 0.621], ["Ga", 0.6301, 0.4534, 0.8337], ["O", 0.2571, 0.8722, 0.7209], ["Zn", 0.3378, 0.0109, 0.9497], ["Zn", 0.3571, 0.1953, 0.825], ["O", 0.6834, 0.3319, 0.6077], ["O", 0.1694, 0.833, 0.9608], ["O", 0.1758, 0.5268, 0.6594], ["Zn", 0.332, 0.8376, 0.6272], ["Zn", 0.8258, 0.0009, 0.9477], ["Zn", 0.017, 0.8594, 0.9464], ["Zn", 0.4006, 0.409, 0.8835], ["O", 0.9766, 0.6316, 0.6653], ["O", 0.5163, 0.6665, 0.8057], ["O", 0.5187, 0.1238, 0.7568], ["Zn", 0.5815, 0.108, 0.794], ["O", 0.2809, 0.3422, 0.7553], ["Zn", 0.5504, 0.0583, 0.9122], ["Zn", 0.5516, 0.1383, 0.857], ["Zn", 0.9008, 0.3321, 0.7756], ["N", 0.8751, 0.92, 0.8035], ["O", 0.8402, 0.1675, 0.963], ["Zn", 0.5238, 0.8234, 0.8277], ["Zn", 0.4651, 0.36, 0.6871], ["O", 0.6433, 0.4995, 0.7588], ["Ga", 0.3356, 0.4816, 0.9472], ["Zn", 0.1142, 0.709, 0.7928], ["Ga", 0.17, 0.5202, 0.6219], ["O", 0.7837, 0.217, 0.8059], ["Zn", 0.2625, 0.7102, 0.7353], ["O", 0.4606, 0.7603, 0.6852], ["O", 0.693, 0.3436, 0.8502], ["Ga", 0.3321, 0.3316, 0.6266], ["Zn", 0.2511, 0.1662, 0.7399], ["Zn", 0.1693, 0.1687, 0.9425], ["N", 0.981, 0.096, 0.8658], ["N", 0.8176, 0.9599, 0.9102], ["Zn", 0.7122, 0.7384, 0.8048], ["Zn", 0.7266, 0.622, 0.8876], ["O", 0.9144, 0.6662, 0.7401], ["Ga", 0.9662, 0.9546, 0.8911], ["O", 0.3691, 0.4605, 0.705], ["Zn", 0.1102, 0.4778, 0.8859], ["N", 0.1636, 0.6588, 0.9026], ["O", 0.659, 0.8574, 0.8561], ["O", 0.4513, 0.6985, 0.7432], ["O", 0.9943, 0.5032, 0.9612], ["O", 0.4895, 0.9828, 0.9618], ["N", 0.1547, 0.9976, 0.7609], ["Zn", 0.1557, 0.2296, 0.8525], ["N", 0.8535, 0.3067, 0.6667], ["Ga", 0.4925, 0.6497, 0.7088], ["Zn", 0.1325, 0.1092, 0.6865], ["O", 0.6749, 0.6993, 0.7041], ["Zn", 0.6653, 0.6713, 0.9463], ["N", 0.0007, 0.4965, 0.6093], ["O", 0.5603, 0.3271, 0.6544], ["Zn", 0.317, 0.9652, 0.7591], ["Zn", 0.9835, 0.3308, 0.9453], ["O", 0.8426, 0.6855, 0.9603], ["Zn", 0.1738, 0.6579, 0.9419], ["Zn", 0.8233, 0.5812, 0.7781], ["N", 0.1302, 0.5396, 0.7161], ["O", 0.3235, 0.2203, 0.8649], ["Zn", 0.3305, 0.7926, 0.8838], ["O", 0.8458, 0.1606, 0.6094], ["O", 0.4433, 0.1453, 0.9201], ["O", 0.5723, 0.519, 0.8628], ["N", 0.4718, 0.3816, 0.8116], ["Zn", 0.1926, 0.4065, 0.7273], ["Zn", 0.6799, 0.9968, 0.6274], ["O", 0.3369, 0.3595, 0.921], ["O", 0.3215, 0.1707, 0.7024], ["O", 0.0008, 0.0099, 0.9637], ["Ga", 0.0714, 0.9752, 0.7965], ["Zn", 0.2839, 0.9042, 0.8354], ["Zn", 0.7354, 0.5856, 0.7215], ["Zn", 0.8485, 0.3344, 0.6278], ["Zn", 0.9851, 0.6475, 0.6266], ["Zn", 0.9706, 0.523, 0.7365], ["O", 0.6113, 0.945, 0.7923], ["O", 0.6001, 0.6602, 0.9099], ["O", 0.503, 0.486, 0.6056], ["O", 0.1212, 0.0077, 0.9156], ["Zn", 0.8519, 0.9616, 0.8415], ["O", 0.6614, 0.8307, 0.9639], ["Zn", 0.0149, 0.1732, 0.6262], ["N", 0.7823, 0.9743, 0.66], ["Zn", 0.6857, 0.2966, 0.6802], ["Zn", 0.4848, 0.3136, 0.9433], ["O", 0.4159, 0.4771, 0.6516]]}, "definitions": "The barrier for holes is the channel's valence edge less the insulator's, and that for electrons is the insulator's conduction edge less the channel's. By our own rule, the glass's valence edge passes over one filled level for every 20 anions, which in oxides usually puts it 0.2 to 0.7 eV under the highest, and with nitrogen can put it further. Its conduction edge passes over up to as many empty levels that are spread over fewer than ten atoms.", "run_times": ["r²SCAN and HSE06 on the channel's crystal (4 atoms): 11 s on 16 vCPUs (Intel Xeon).", "melt, quench and vibrations of the glass with PET-MAD, 6 runs (137 atoms): 2,970 to 6,340 s each on 4 vCPUs (AMD EPYC).", "r²SCAN relaxation of the glass in the DFT code, 6 runs (137 atoms): 300 to 869 s each on 16 vCPUs (Intel Xeon).", "levels of the glass in the DFT code, once with HSE06 and twice with dielectric-dependent PBE0, 6 runs (137 atoms): 834 to 1,335 s each on 16 vCPUs (Intel Xeon).", "melt and quench of the insulator on the channel with PET-MAD, 10 runs (329 atoms): 1,541 to 2,357 s each on 16 vCPUs (AMD EPYC).", "r²SCAN relaxation of the stack in the DFT code, 10 runs (419 atoms): 474 to 959 s each on 16 vCPUs (Intel Xeon)."]}